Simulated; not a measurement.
{"formula": "Y2ZnGe2", "space_group": "C2/m", "property": "magnetic moments under pressure", "method": {"name": "r²SCAN, from cells of slightly less and more volume with the shape and atoms relaxed, at 0 K", "program": "dft", "known_error": "In our tests of r²SCAN on three strongly magnetic metals, the net moment's fall with pressure was within 12% of the measured one in two of them, but three times too small in YFe₂, and in 29 crystals whose d ln m/d ln V was 1 or more, another meta-GGA found no magnetic order in half, and typically differed by a factor of two in the rest."}, "caution": "The crystal's structure or ground state is in some doubt; see the notes after the results.", "structure": {"cell": {"a": 10.909, "b": 4.217, "c": 10.209, "beta": 116.69}, "sites": [["Y", "4i", 0.002, 0, 0.1739], ["Y", "4i", 0.1858, 0, 0.6042], ["Zn", "4i", 0.2919, 0, 0.1544], ["Ge", "4i", 0.3499, 0, 0.9276], ["Ge", "4i", 0.4692, 0, 0.6088]], "relaxed_in": "r²SCAN", "starting_structure": "a calculated one from the Alexandria database"}, "values": {"log_moment_slope_with_log_volume": 0.76, "hydrostatic_bulk_modulus_GPa": 82.1}, "ground_state": {"method": "r²SCAN", "program": "dft", "energy_above_hull_meV_per_atom": 68, "magnetic_order": "antiferromagnetic"}, "notes_on_the_results": {"notes": ["With 2% less and more volume (steps of 0.02 in ln V), and the shape and atoms relaxed, in the same magnetic order, the pressure changes by +1.71 and −1.57 GPa, which is a bulk modulus of 82.1 GPa. Each 1% of volume changes a by 0.41%, b by 0.27% and c by 0.31%, and the angles too.", "The integral of the spin density's size, which is 0.10 μB per atom, changes by −1.53% when squeezed and by +1.50% when stretched, so d ln m/d ln V is 0.76.", "The remaining notes are on the crystal's structure and ground state.", "Only some starts reach its moments, and DFT often gives such a metal moments that the real one lacks, so this one's may not be real."]}, "run_times": {"this_property": ["r²SCAN relaxation in a fixed cell, 7 runs (20 atoms, 240 k-points, spin-polarised): from 63 s (1 step) to 4.5 min (4 steps) on 16 vCPUs, summing to 15 min."]}}